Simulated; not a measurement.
{"material": "amorphous Sr₀.₈Si₀.₂O₁.₂ on monolayer MoS₂", "family": "amorphous insulators on monolayer channels", "design": {"channel": "MoS2", "host": "Sr", "guest": "Si", "share": 0.2, "nitrogen": 0}, "what": "one periodic stack of amorphous Sr₀.₈Si₀.₂O₁.₂ and monolayer MoS₂, with two interfaces", "formula": "Mo12Sr40H8O64S24Si10", "method": "A stack is periodic, with one perfect trigonal prismatic sheet of 12 formula units between the two faces of a film of the insulator. The film was melted and quenched alone by the learned potential PET-MAD, with every mass set to 25 u, and four hydrogens on each face, which extra anions balance (two H₂O in an oxide). Restraints kept it within 21 Å, the anions apart, and each hydrogen on an anion near its face. That potential, with D3's dispersion, laid the sheet on the film and set the stack's height. Then r²SCAN+rVV10 relaxed its atoms for up to about eight steps at Γ, and r²SCAN at one other k-point lined up the sheet and the film's middle by the potentials at their atoms. The insulator's edges are medians over 6 cells of the glass alone, which PET-MAD quenched and r²SCAN relaxed. They are from PBE0 with 1/ε∞ of exact exchange, in one snapshot of PET-MAD's zero-point and 300 K vibrations. The sheet is cut from the 2H crystal, as r²SCAN+rVV10 relaxes that. Its edges are the free sheet's in HSE06, each moved as spin–orbit coupling moves r²SCAN's. The code is our DFT code, but for the crystal, the spin–orbit shifts and the glass's ε∞, which are VASP's.", "check_against_measurements": {"summary": "This method failed its check, against 20 barriers for holes by photoemission on MoS₂ and WS₂ of one or more layers. A change of insulator was 1.31 eV off (root mean square), where 0.5 was allowed and predicting no change gives 1.28. The values were 1.0 eV off, and the worst, one each of TiO₂ and ZnO, 2.5 eV. Three changes of channel on silica were 0.95 eV off, against 0.57. Six conduction edges by internal photoemission were from 0.4 eV too low to 1.4 eV too high. These figures are from before hydrogen was tethered to the anions in the melt. The channel's gap, which the barrier for electrons subtracts, is unchecked, as are the density, the permittivity and the bonds.", "properties": {}}, "caveats": ["The barriers rest on the dipoles of the film's faces, which the potential and the assumed amount of hydrogen set, and the standard errors leave that out. The potential feels no long-range field, and nothing keeps a film unpolarised. So a stack's barriers are for the film's middle, between faces whose own can differ by 2 eV. An insulator that is grown on a sheet may meet it quite differently, and its screening of the sheet's gap isn't included.", "A stack has a gap if r²SCAN gives it over 0.3 eV at its one k-point. The others are averaged in, and the mean is unsound if they are the majority.", "By our own rule, a cell is partly crystallised if its cations' strongest Bragg peak is over half a perfect crystal's. Glassy ones have 0.15 to 0.4 of it, and some lie between.", "The hybrid's gaps of these glasses can miss those of real films by about 2 eV either way. Silica's is 9.9 eV against a measured 8.9 (Afanas'ev and Stesmans, 2000).", "The quick quench leaves defects in some films, such as molecules of water, or silicon with under four anions."], "this_stack": {"electron_barrier_ev": null, "hole_barrier_ev": null, "r2scan_gap_at_one_k_point_ev": 0.064}, "mean_of_all_stacks": {"electron_barrier_ev": null, "hole_barrier_ev": null, "percent_with_a_gap": 6.25}, "partly_crystallised": false, "strongest_bragg_peak_of_the_cations": 0.328, "closest_pair_across_without_hydrogen": {"atoms": "S–O", "angstrom": 2.99}, "hydrogens_on_no_anion": 0, "oxygens_with_two_or_more_hydrogens": 0, "silicons_with_under_four_anions": 0, "quench_ps": 15.3, "structure_from_learned_potential": {"lattice_angstrom": [[11.0, 0.0, 0.0], [-5.5, 9.526, 0.0], [0.0, 0.0, 26.846]], "sites_fractional": [["Mo", 0.1589, 0.6646, 0.0502], ["S", 0.8249, 0.3309, 0.9933], ["S", 0.8276, 0.3325, 0.1089], ["Mo", 0.3258, 0.9981, 0.0512], ["S", 0.9911, 0.6657, 0.9936], ["S", 0.9931, 0.6636, 0.1091], ["Mo", 0.1591, 0.1637, 0.0504], ["S", 0.828, 0.8318, 0.9978], ["S", 0.8267, 0.8314, 0.1107], ["Mo", 0.3248, 0.4981, 0.0487], ["S", 0.9905, 0.1624, 0.9933], ["S", 0.9957, 0.168, 0.1094], ["Mo", 0.4928, 0.8323, 0.0511], ["S", 0.1572, 0.4972, 0.9915], ["S", 0.1603, 0.4978, 0.1073], ["Mo", 0.4942, 0.3322, 0.05], ["S", 0.1591, 0.9962, 0.9934], ["S", 0.1622, 0.0006, 0.1097], ["Mo", 0.6588, 0.663, 0.0523], ["S", 0.3261, 0.33, 0.9916], ["S", 0.327, 0.3349, 0.1057], ["Mo", 0.8267, 0.9994, 0.053], ["S", 0.4954, 0.6672, 0.9932], ["S", 0.488, 0.6623, 0.1076], ["Mo", 0.6602, 0.1652, 0.0516], ["S", 0.3279, 0.8328, 0.9932], ["S", 0.3249, 0.8309, 0.1084], ["Mo", 0.8257, 0.498, 0.0513], ["S", 0.4936, 0.1636, 0.9932], ["S", 0.4927, 0.1661, 0.1088], ["Mo", 0.9956, 0.8322, 0.0529], ["S", 0.6613, 0.5003, 0.9929], ["S", 0.6583, 0.496, 0.1096], ["Mo", 0.9922, 0.3311, 0.0505], ["S", 0.6612, 0.9986, 0.9943], ["S", 0.6579, 0.9982, 0.1099], ["O", 0.5327, 0.6162, 0.5424], ["O", 0.6042, 0.7124, 0.2211], ["Sr", 0.5216, 0.3481, 0.8027], ["O", 0.0347, 0.5397, 0.6887], ["O", 0.0147, 0.1206, 0.546], ["O", 0.8552, 0.9134, 0.6343], ["Sr", 0.7566, 0.4222, 0.4902], ["O", 0.3229, 0.4598, 0.851], ["O", 0.0491, 0.9013, 0.258], ["Sr", 0.398, 0.3547, 0.5348], ["O", 0.6903, 0.1858, 0.2828], ["O", 0.9125, 0.4684, 0.863], ["Sr", 0.9148, 0.7128, 0.8476], ["O", 0.2528, 0.7597, 0.7318], ["O", 0.6148, 0.584, 0.6578], ["Sr", 0.1762, 0.5803, 0.8635], ["O", 0.3623, 0.6058, 0.2935], ["O", 0.7407, 0.2546, 0.4024], ["Sr", 0.1809, 0.0198, 0.759], ["O", 0.3287, 0.7791, 0.3798], ["Sr", 0.8165, 0.3889, 0.6414], ["Sr", 0.1026, 0.0069, 0.6304], ["O", 0.9928, 0.045, 0.4526], ["O", 0.181, 0.3858, 0.5221], ["Si", 0.3164, 0.8966, 0.4129], ["O", 0.2547, 0.8239, 0.4669], ["Sr", 0.0841, 0.6953, 0.5376], ["O", 0.9846, 0.3049, 0.597], ["O", 0.6782, 0.162, 0.4918], ["Si", 0.426, 0.0928, 0.6238], ["Si", 0.5985, 0.556, 0.4164], ["O", 0.3236, 0.2591, 0.2156], ["Si", 0.5378, 0.6742, 0.6679], ["O", 0.423, 0.0989, 0.7969], ["Sr", 0.801, 0.7161, 0.2859], ["Sr", 0.4417, 0.988, 0.5231], ["O", 0.1699, 0.3688, 0.4089], ["Si", 0.105, 0.2862, 0.5697], ["Sr", 0.8882, 0.4284, 0.2594], ["Sr", 0.6165, 0.3318, 0.3465], ["Sr", 0.7459, 0.8495, 0.4674], ["O", 0.6699, 0.3722, 0.7287], ["O", 0.5146, 0.3933, 0.437], ["O", 0.832, 0.2044, 0.6971], ["Sr", 0.2627, 0.1999, 0.4078], ["O", 0.755, 0.9108, 0.3066], ["Sr", 0.8313, 0.139, 0.3409], ["O", 0.8489, 0.5405, 0.5685], ["O", 0.1582, 0.1892, 0.8218], ["O", 0.9905, 0.8741, 0.5256], ["Sr", 0.5347, 0.7706, 0.3516], ["O", 0.1727, 0.8085, 0.8796], ["Sr", 0.3807, 0.646, 0.7645], ["Sr", 0.5761, 0.1158, 0.7285], ["O", 0.3694, 0.1072, 0.6781], ["O", 0.7415, 0.136, 0.816], ["O", 0.6755, 0.5852, 0.8208], ["Sr", 0.9977, 0.692, 0.4112], ["O", 0.5509, 0.7754, 0.6196], ["O", 0.4243, 0.9153, 0.2424], ["Si", 0.6454, 0.1118, 0.4339], ["Sr", 0.1053, 0.3488, 0.6856], ["O", 0.0229, 0.2913, 0.2887], ["Sr", 0.1369, 0.156, 0.2748], ["O", 0.3467, 0.7179, 0.554], ["Sr", 0.2046, 0.8173, 0.2978], ["O", 0.8051, 0.8477, 0.8891], ["Sr", 0.7766, 0.6585, 0.7367], ["Sr", 0.1542, 0.4926, 0.3402], ["O", 0.4223, 0.7586, 0.8443], ["O", 0.0045, 0.5254, 0.4687], ["O", 0.9221, 0.8907, 0.784], ["Sr", 0.4304, 0.9663, 0.8604], ["O", 0.2343, 0.1211, 0.4993], ["Sr", 0.9165, 0.0537, 0.8385], ["O", 0.6031, 0.7737, 0.7166], ["O", 0.9919, 0.6426, 0.7718], ["O", 0.2944, 0.9562, 0.5953], ["Sr", 0.4821, 0.164, 0.243], ["O", 0.2111, 0.9361, 0.3845], ["Sr", 0.8555, 0.9965, 0.7153], ["O", 0.6843, 0.995, 0.4162], ["Sr", 0.8871, 0.3828, 0.7702], ["O", 0.6165, 0.5651, 0.3553], ["O", 0.126, 0.4091, 0.7868], ["O", 0.4873, 0.2362, 0.591], ["Si", 0.2326, 0.3515, 0.8058], ["O", 0.7576, 0.6299, 0.4414], ["O", 0.6822, 0.4567, 0.2641], ["Si", 0.0837, 0.6863, 0.7203], ["O", 0.5259, 0.6498, 0.4306], ["Sr", 0.3483, 0.6825, 0.2149], ["Sr", 0.7681, 0.0531, 0.6019], ["O", 0.0524, 0.7929, 0.6876], ["Sr", 0.5547, 0.6564, 0.8744], ["O", 0.3658, 0.2295, 0.3174], ["O", 0.2248, 0.291, 0.6064], ["O", 0.3467, 0.387, 0.76], ["O", 0.1065, 0.1359, 0.7011], ["Sr", 0.9789, 0.2793, 0.4637], ["Sr", 0.4669, 0.4648, 0.2726], ["O", 0.106, 0.6368, 0.2234], ["Sr", 0.7739, 0.7058, 0.5864], ["O", 0.5453, 0.0467, 0.6317], ["Sr", 0.2847, 0.5888, 0.464], ["O", 0.3684, 0.5744, 0.6744], ["Si", 0.5042, 0.7398, 0.5596], ["O", 0.9942, 0.6042, 0.3303], ["Sr", 0.3253, 0.7798, 0.6455], ["Si", 0.065, 0.0353, 0.5045], ["Sr", 0.6679, 0.9785, 0.2377], ["O", 0.6147, 0.8874, 0.5331], ["Sr", 0.4059, 0.3439, 0.6757], ["O", 0.4713, 0.0437, 0.4249], ["H", 0.6336, 0.6968, 0.1891], ["H", 0.3076, 0.2688, 0.1811], ["H", 0.0596, 0.8867, 0.2233], ["H", 0.0872, 0.6699, 0.1929], ["H", 0.8176, 0.8726, 0.9237], ["H", 0.8673, 0.4238, 0.8937], ["H", 0.1608, 0.8349, 0.9126], ["H", 0.7454, 0.195, 0.8433]]}, "structure_after_r2scan": {"lattice_angstrom": [[11.0, 0.0, 0.0], [-5.5, 9.526, 0.0], [0.0, 0.0, 26.846]], "sites_fractional": [["Mo", 0.1682, 0.7408, 0.0514], ["S", 0.8334, 0.4064, 0.9947], ["S", 0.8353, 0.407, 0.1109], ["Mo", 0.3337, 0.0728, 0.0525], ["S", 0.9995, 0.741, 0.9946], ["S", 0.0022, 0.739, 0.1107], ["Mo", 0.1669, 0.2397, 0.0524], ["S", 0.8356, 0.9104, 0.9982], ["S", 0.8336, 0.9067, 0.1123], ["Mo", 0.3341, 0.5742, 0.0507], ["S", 0.9995, 0.2384, 0.9946], ["S", 0.0029, 0.2425, 0.1113], ["Mo", 0.4999, 0.9076, 0.052], ["S", 0.1662, 0.573, 0.9929], ["S", 0.1683, 0.5737, 0.1088], ["Mo", 0.5012, 0.407, 0.0527], ["S", 0.1662, 0.072, 0.9948], ["S", 0.1684, 0.0741, 0.111], ["Mo", 0.667, 0.7394, 0.0534], ["S", 0.3344, 0.4055, 0.9938], ["S", 0.3342, 0.4097, 0.1094], ["Mo", 0.8345, 0.0759, 0.0543], ["S", 0.5033, 0.742, 0.9938], ["S", 0.4985, 0.7408, 0.1095], ["Mo", 0.6676, 0.2407, 0.053], ["S", 0.3347, 0.9082, 0.9936], ["S", 0.3333, 0.9057, 0.1104], ["Mo", 0.8341, 0.573, 0.0527], ["S", 0.501, 0.2399, 0.9947], ["S", 0.5004, 0.2398, 0.1109], ["Mo", 0.0019, 0.9071, 0.0539], ["S", 0.6673, 0.5736, 0.9948], ["S", 0.6676, 0.5722, 0.1109], ["Mo", 0.0007, 0.4062, 0.052], ["S", 0.669, 0.0751, 0.995], ["S", 0.6648, 0.073, 0.1115], ["O", 0.5287, 0.5933, 0.5424], ["O", 0.5715, 0.6754, 0.2148], ["Sr", 0.5137, 0.3264, 0.8009], ["O", 0.0317, 0.513, 0.6889], ["O", 0.0121, 0.0946, 0.5474], ["O", 0.8545, 0.8832, 0.6376], ["Sr", 0.7617, 0.4051, 0.4886], ["O", 0.3233, 0.4328, 0.844], ["O", 0.0526, 0.8907, 0.2578], ["Sr", 0.396, 0.3304, 0.5336], ["O", 0.6889, 0.1594, 0.2767], ["O", 0.9031, 0.4442, 0.862], ["Sr", 0.898, 0.6784, 0.8461], ["O", 0.2513, 0.7046, 0.741], ["O", 0.6207, 0.562, 0.6539], ["Sr", 0.1674, 0.5878, 0.8381], ["O", 0.3521, 0.5895, 0.2936], ["O", 0.7415, 0.2353, 0.3986], ["Sr", 0.1773, 0.9946, 0.7616], ["O", 0.3263, 0.7649, 0.3773], ["Sr", 0.8247, 0.3687, 0.6385], ["Sr", 0.1029, 0.9811, 0.6313], ["O", 0.9929, 0.0282, 0.4524], ["O", 0.1783, 0.3612, 0.5239], ["Si", 0.3175, 0.8816, 0.4121], ["O", 0.2601, 0.8087, 0.4664], ["Sr", 0.0916, 0.6848, 0.5375], ["O", 0.983, 0.2782, 0.5996], ["O", 0.6825, 0.1444, 0.4892], ["Si", 0.4163, 0.0599, 0.6222], ["Si", 0.5968, 0.538, 0.4174], ["O", 0.3254, 0.2544, 0.213], ["Si", 0.5433, 0.6511, 0.6658], ["O", 0.4248, 0.081, 0.7939], ["Sr", 0.814, 0.6896, 0.2929], ["Sr", 0.4474, 0.9699, 0.5226], ["O", 0.174, 0.3536, 0.4096], ["Si", 0.1029, 0.2597, 0.5712], ["Sr", 0.8841, 0.4067, 0.2604], ["Sr", 0.6098, 0.3143, 0.3481], ["Sr", 0.746, 0.8347, 0.4663], ["O", 0.6627, 0.3517, 0.7271], ["O", 0.5146, 0.374, 0.4369], ["O", 0.8188, 0.1747, 0.6985], ["Sr", 0.2604, 0.1803, 0.4078], ["O", 0.7485, 0.8833, 0.3033], ["Sr", 0.8246, 0.1138, 0.3372], ["O", 0.8531, 0.5227, 0.5681], ["O", 0.1434, 0.1564, 0.8245], ["O", 0.9882, 0.8513, 0.5236], ["Sr", 0.5321, 0.7497, 0.3521], ["O", 0.173, 0.8042, 0.8691], ["Sr", 0.4111, 0.6116, 0.7669], ["Sr", 0.5673, 0.0948, 0.7234], ["O", 0.3606, 0.0793, 0.6762], ["O", 0.7329, 0.1058, 0.8279], ["O", 0.6542, 0.571, 0.8138], ["Sr", 0.0002, 0.6837, 0.4138], ["O", 0.5511, 0.7544, 0.6196], ["O", 0.4134, 0.8946, 0.2369], ["Si", 0.6467, 0.0942, 0.4313], ["Sr", 0.112, 0.3273, 0.6874], ["O", 0.023, 0.2797, 0.2902], ["Sr", 0.1395, 0.1453, 0.2741], ["O", 0.3463, 0.6979, 0.5549], ["Sr", 0.2041, 0.8042, 0.2984], ["O", 0.7955, 0.798, 0.8946], ["Sr", 0.782, 0.635, 0.7316], ["Sr", 0.1483, 0.4791, 0.3435], ["O", 0.4295, 0.7376, 0.8441], ["O", 0.009, 0.5096, 0.4678], ["O", 0.9144, 0.8596, 0.7858], ["Sr", 0.4506, 0.9535, 0.8562], ["O", 0.2327, 0.0995, 0.4992], ["Sr", 0.9042, 0.0142, 0.8441], ["O", 0.6126, 0.7479, 0.7148], ["O", 0.9894, 0.6058, 0.7746], ["O", 0.2847, 0.9228, 0.5943], ["Sr", 0.4816, 0.1514, 0.2425], ["O", 0.2104, 0.9219, 0.3852], ["Sr", 0.8456, 0.9704, 0.7187], ["O", 0.6811, 0.9739, 0.4136], ["Sr", 0.8718, 0.3432, 0.7694], ["O", 0.6131, 0.547, 0.356], ["O", 0.1099, 0.3682, 0.784], ["O", 0.4796, 0.2034, 0.5892], ["Si", 0.218, 0.315, 0.8037], ["O", 0.7567, 0.6129, 0.4418], ["O", 0.6782, 0.4358, 0.2647], ["Si", 0.0884, 0.6537, 0.7244], ["O", 0.524, 0.6317, 0.4315], ["Sr", 0.33, 0.6554, 0.2148], ["Sr", 0.7663, 0.0265, 0.6041], ["O", 0.0772, 0.7763, 0.6945], ["Sr", 0.5376, 0.6222, 0.8794], ["O", 0.3659, 0.2122, 0.3157], ["O", 0.2221, 0.2632, 0.6081], ["O", 0.3242, 0.3357, 0.7559], ["O", 0.0891, 0.1002, 0.7027], ["Sr", 0.9802, 0.2593, 0.4634], ["Sr", 0.4669, 0.4543, 0.2736], ["O", 0.0904, 0.6168, 0.2219], ["Sr", 0.774, 0.6848, 0.5818], ["O", 0.5355, 0.0142, 0.6312], ["Sr", 0.284, 0.5675, 0.466], ["O", 0.3755, 0.5483, 0.6751], ["Si", 0.5033, 0.719, 0.5595], ["O", 0.9813, 0.5992, 0.3298], ["Sr", 0.3184, 0.7478, 0.6479], ["Si", 0.0635, 0.0142, 0.5041], ["Sr", 0.6552, 0.9452, 0.2347], ["O", 0.6162, 0.8671, 0.5336], ["Sr", 0.4189, 0.3239, 0.6721], ["O", 0.4728, 0.0291, 0.4229], ["H", 0.6226, 0.6608, 0.1886], ["H", 0.3127, 0.2786, 0.1799], ["H", 0.059, 0.8756, 0.2227], ["H", 0.0703, 0.6679, 0.1972], ["H", 0.818, 0.8232, 0.929], ["H", 0.8763, 0.4017, 0.8944], ["H", 0.1658, 0.8439, 0.9002], ["H", 0.7653, 0.1848, 0.8505]]}, "definitions": "The barrier for holes is the channel's valence edge less the insulator's, and that for electrons is the insulator's conduction edge less the channel's. By our own rule, the glass's valence edge passes over one filled level for every 20 anions, which in oxides usually puts it 0.2 to 0.7 eV under the highest, and with nitrogen can put it further. Its conduction edge passes over up to as many empty levels that are spread over fewer than ten atoms.", "notes_on_the_results": {"why_null": "Most of this design's stacks have no gap, so charge can cross their interfaces and pin the line-up. The mean barriers are left null, as are those of each stack with no gap."}, "run_times": ["r²SCAN and HSE06 on the channel in our DFT code, 2 runs (3 to 12 atoms): 8 to 30 s each on 16 vCPUs (AMD EPYC, Intel Xeon).", "melt, quench and vibrations of the glass with PET-MAD, 6 runs (99 atoms): 1,245 to 2,985 s each on 4 vCPUs (AMD EPYC).", "r²SCAN relaxation of the glass in our DFT code, 6 runs (99 atoms): 154 to 745 s each on 16 vCPUs (AMD EPYC, Intel Xeon).", "levels of the glass in our DFT code, once with HSE06 and twice with dielectric-dependent PBE0, 6 runs (99 atoms): 181 to 401 s each on 16 vCPUs (AMD EPYC, Intel Xeon).", "melt and quench of the film with PET-MAD, 16 runs (122 atoms): 2,081 to 2,317 s each on 4 vCPUs (AMD EPYC).", "relaxation of the sheet on the film with PET-MAD and D3, 16 runs (158 atoms): 270 to 605 s each on 4 vCPUs (AMD EPYC, Intel Xeon).", "r²SCAN+rVV10 relaxation of the stack in our DFT code, 16 runs (158 atoms): 66 to 121 s each on 16 vCPUs (AMD EPYC, Intel Xeon)."]}